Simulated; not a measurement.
{"formula": "TiCl4", "space_group": "P2_1/c", "property": "a structure, formation energy and energy above competing phases from up to four learned potentials", "method": {"name": "a look by learned potentials, starting from the crystal as relaxed in r²SCAN+rVV10", "program": "UPET 0.3.1; MACE 0.3.16; ASE 3.30", "run_in": "the learned potential PET-MAD", "as_run": ["Learned potentials relaxed the crystal again, with its symmetry kept, so the structure and all values here come from their relaxations and not from DFT's. They give no moments and no gap. This is PET-MAD's structure."], "in_general": "Up to four learned potentials, and not DFT, relax the crystal, its elements and its likeliest competing phases: PET-MAD 1.6 and PET-OMATPES, which learned r²SCAN, and PET-OMat and MACE-MPA-0, which learned PBE. The first that suits it gives the values. None has dispersion or tells magnetic orders apart. For nine in ten dense, nonmagnetic crystals, volume was within 1% of r²SCAN's, and energy above competing phases within 25 meV per atom. ASE relaxes each structure, and our own scripts compare their energies. A gas is taken as a solid, with a fixed correction to r²SCAN's gas in the potentials that learned that functional.", "caveats": ["This crystal's bonds form no network in three dimensions. If its parts are held together only weakly, the volume can be far off, since the energy then changes little with the gaps between them and no potential has dispersion."]}, "notes": ["potential | learned from | space group | volume (Å³ per atom) | formation energy (eV per atom) | height above the lowest mixture (meV per atom) | height above the formula's lowest other listed structure (meV per atom)", "Fixed settings of the potentials' relaxations of a crystal and its competing phases, unless a run says otherwise: BFGS moves the atoms and the cell together, in steps of up to 0.15 Å, until the forces are under 0.003 eV/Å or ten energies in a row lie within 0.04 meV per atom. It stops after 300 steps, or fewer in a cell of over 20 atoms, and has then settled only if its energy moved by under 2 meV per atom in the last fifth of those steps."], "caution": "Some of these results are doubtful; see the notes after them.", "values": {"volume_in_a_learned_potential_at_its_own_relaxed_structure_in_Å³_per_atom": 31.7, "formation_energy_in_a_learned_potential_at_its_own_relaxed_structures_in_eV_per_atom": -1.843, "energy_above_competing_phases_in_a_learned_potential_at_its_own_relaxed_structures_in_meV_per_atom": -302}, "structure": {"cell": {"a": 9.558, "b": 6.406, "c": 9.577, "beta": 102.05}, "sites": [["Ti", "4e", 0.25, 0.0786, 0.3698], ["Cl", "4e", 0.0676, 0.0767, 0.1911], ["Cl", "4e", 0.1916, 0.581, 0.0495], ["Cl", "4e", 0.311, 0.1009, 0.9274], ["Cl", "4e", 0.427, 0.5832, 0.8065]], "relaxed_in": "r²SCAN+rVV10", "starting_structure": "a measured one from the Crystallography Open Database"}, "notes_on_the_results": {"notes": ["Learned potentials relaxed the crystal again, with its symmetry kept, so the structure and all values here come from their relaxations and not from DFT's. They give no moments and no gap. This is PET-MAD's structure.", "Relaxed TiCl₄: space group P2_1/c, 20 atoms in the primitive cell, 31.70 Å³ per atom, 1.99 g/cm³", "{\"group\": \"P2_1/c\", \"cell\": {\"a\": 9.882, \"b\": 6.612, \"c\": 9.914, \"beta\": 101.85}, \"sites\": [[\"Ti\", \"4e\", 0.2491, 0.0773, 0.367], [\"Cl\", \"4e\", 0.0721, 0.0736, 0.195], [\"Cl\", \"4e\", 0.1949, 0.5766, 0.0426], [\"Cl\", \"4e\", 0.3068, 0.1115, 0.9229], [\"Cl\", \"4e\", 0.422, 0.5779, 0.8067]]}", "Neighbours: Ti has 4 Cl at 2.18 Å [TiCl₄ tetrahedron]. Cl1 has 1 Ti at 2.18 Å. Cl2 has 1 Ti at 2.18 Å. Cl3 has 1 Ti at 2.18 Å. Cl4 has 1 Ti at 2.18 Å.", "The strongest bonds, judged by their lengths, form separate TiCl₄ groups, and the shortest contact between those is Cl–Cl at 3.83 Å.", "PET-MAD | r²SCAN | P2_1/c | 31.70 | −1.843 | −302 | 0", "PET-OMATPES | r²SCAN | P2_1/c | 32.22 | −1.819 | −283 | −1", "PET-OMat | PBE | P2_1/c | 38.62 | −1.594 | −292 | 0", "MACE-MPA-0 | PBE | P2_1/c | 50.07 | −1.600 | −307 | 1", "Each potential's energies are on its own scale. It relaxed the elements too, and the listed phases that were likeliest to compete: 7 compounds of other formulas and 3 other structures of this formula. In PET-MAD the energy above these competing phases is −302 meV per atom, which is the height above the mixture. The crystal lies within 5 meV per atom of the lowest other listed structure in that potential, which counts as a tie.", "In PET-MAD, PET-OMat and MACE-MPA-0, the lowest mixture is 80% TiCl₃ (from the Materials Project, space group P6_3/mcm) and 20% elemental Cl (based on a solid in space group Cmce), by atoms. In PET-OMATPES, it is 80% TiCl₃ (from the Materials Project, space group C2/m) and 20% elemental Cl (based on a solid in space group Cmce), by atoms. In each potential, the formula's lowest other listed structure is TiCl₄ (structure by analogy, space group Pa-3).", "In PET-OMat and MACE-MPA-0, which learned PBE, the volume is at least 19% larger than in PET-MAD and PET-OMATPES, which learned r²SCAN, where about 2% is usual. This crystal's bonds form no network in three dimensions. If its parts are held together only weakly, the volume can be far off, since the energy then changes little with the gaps between them and no potential has dispersion.", "Relaxing the crystal took 23 steps in PET-MAD, 20 steps in PET-OMATPES (from PET-MAD's result), 34 steps in PET-OMat and 143 steps in MACE-MPA-0."]}, "run_times": {"this_calculation": ["The learned potentials MACE-MPA-0, PET-MAD, PET-OMat and PET-OMATPES, relaxation in each, 15 runs: from 29 s (8 atoms) to 86 s (20 atoms) on 4 vCPUs (AMD EPYC), summing to 11 min."]}}